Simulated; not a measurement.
{"formula": "BiGaAl2Se6", "space_group": "C2/c", "property": "electronic permittivity and Born charges", "method": {"name": "HSE06 perturbation theory, with the ions held, on the structure from r²SCAN+rVV10", "program": "dft", "known_error": "In our tests of HSE06 on 19 crystals without moments, the electronic permittivity was typically 2% from the measured one, and at worst 35% too low."}, "notes": ["The indices and the reflectance, at normal incidence, hold well below the gap and above the vibrations, and the polarisability is by Clausius and Mossotti's relation. A single permittivity is a mean over directions, and the single index and the reflectance follow from the mean electronic permittivity. The principal indices are listed lowest first, and the birefringence is their spread.", "Tensors have x along a and y in the plane of a and b, and a Born tensor is that of the atom at its site's listed position, with a row for each direction of the field. An element's sites are numbered in the structure's order.", "The structure's stability wasn't tested in HSE06.", "The values leave out spin–orbit coupling.", "The remaining notes are on the crystal's structure and ground state.", "Without spin–orbit coupling, the gap in r²SCAN+rVV10 of a compound of Pb, Bi or Po can be far wider than the real one, as it is in PbTe and Bi₂Te₃.", "With spin–orbit coupling a gap in r²SCAN+rVV10 is usually too narrow, so it needn't be nearer the real one than the gap without."], "structure": {"cell": {"a": 13.541, "b": 12.949, "c": 6.958, "beta": 112.06}, "sites": [["Bi", "4e", 0, 0.09, 0.25], ["Ga", "4e", 0, 0.8203, 0.25], ["Al", "8f", 0.0723, 0.413, 0.1248], ["Se", "8f", 0.1221, 0.4277, 0.5018], ["Se", "8f", 0.1274, 0.2503, 0.0683], ["Se", "8f", 0.129, 0.0663, 0.6891]], "relaxed_in": "r²SCAN+rVV10", "starting_structure": "a calculated one from the Alexandria database"}, "values": {"electronic_permittivity": 6.19, "refractive_index": 2.49, "principal_refractive_indices": [2.218, 2.524, 2.698], "birefringence": 0.48, "reflectance_below_the_gap": 0.182, "electronic_polarisability_Å3_per_formula_unit": 42.8, "electronic_permittivity_tensor": [[5.24, 0, -0.81], [0, 6.37, 0], [-0.81, 0, 6.96]], "born_charges_e": [{"site": "Bi", "mean": 4.1, "tensor": [[2.44, 0, -1.9], [0, 3.93, 0], [-1.58, 0, 5.94]]}, {"site": "Ga", "mean": 2.19, "tensor": [[1.08, 0, -0.32], [0, 2.59, 0], [-0.38, 0, 2.89]]}, {"site": "Al", "mean": 2.48, "tensor": [[1.92, 0.27, -0.18], [-0.67, 3.29, 0.34], [-0.47, -0.25, 2.22]]}, {"site": "Se1", "mean": -1.61, "tensor": [[-1.31, 0.32, 0.29], [0.05, -1.68, -0.54], [0.53, -0.6, -1.84]]}, {"site": "Se2", "mean": -1.84, "tensor": [[-0.83, -0.43, 0.29], [-0.3, -2.9, -0.37], [0.21, -0.15, -1.8]]}, {"site": "Se3", "mean": -2.17, "tensor": [[-1.54, -0.42, 0.71], [-0.21, -1.96, 0.15], [0.71, 0.56, -3.0]]}]}, "ground_state": {"method": "r²SCAN+rVV10", "program": "dft", "energy_above_hull_meV_per_atom": 60, "magnetic_order": "none"}, "notes_on_the_results": {"notes": ["Light that passes straight through the layers has indices of 2.524 and 2.698, which differ by 0.173."]}, "run_times": {"this_property": ["HSE06 single point (20 atoms, 12 k-points): 51 s on 16 vCPUs (Intel Xeon).", "HSE06 DFPT permittivity and Born charges with their ground state (20 atoms, 12 k-points, further k-points of its own for the field's response): 2.9 min on 32 vCPUs (Intel Xeon).", "Together these used 1.8 vCPU-hours."]}}